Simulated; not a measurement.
{"formula": "KScTeSe", "space_group": "R3m", "property": "lattice thermal conductivity", "of": {"temperature_K": 300}, "method": {"name": "the phonons' Boltzmann equation with three-phonon, four-phonon and isotope scattering, and wave-like tunnelling between branches, on forces from r²SCAN+rVV10", "program": "The DFT code, phono3py 4.13 and FourPhonon 1.3, with our own scripts for the force constants", "known_error": "In our test of r²SCAN near 300 K on 44 crystals that are bonded in three dimensions, it lay typically 13% above single crystals' measured values and 50% above polycrystals', and one in ten was off by a factor of 2."}, "notes": ["Te and Se are ordered here on sites with like surroundings, over which a real sample may mix them at random. The conductivity is the ordered model's. Scattering by disorder is left out, so the disordered alloy's may be several times lower, above all where it mixes unlike masses.", "The conductivity is a mean over directions, for the perfect lattice as it is at 0 K, whether or not that survives to this temperature.", "The force constants were fitted to the forces in 150 randomly displaced supercells, with Born charges found by perturbation theory with r²SCAN.", "The strongest bonds set the cubic forces' share, which says little of a loosely held atom.", "The carriers' medians are weighted by the heat that each mode carries, and that of the free path needn't be the product of the other two. These medians follow whichever modes still carry the heat, so more scattering can raise them.", "Branches are counted from the lowest at each wavevector.", "The phonons' mesh has 3,969 wavevectors, and a listed mode's share of the heat is that of all its equivalent wavevectors together. The modes nearest Γ also stand for the longer waves that the mesh misses, so their shares, and those of the lowest frequencies, depend on the mesh.", "Tunnelling between branches is in the conductivity, and is left out of the shares of the heat and of the medians.", "Wavevectors q are in the reciprocal axes of the conventional cell.", "The values leave out spin–orbit coupling.", "The remaining notes are on the crystal's structure and ground state.", "Without spin–orbit coupling, a narrow gap in r²SCAN+rVV10 of a compound of Sb, Te, Hg or Tl can be too wide as well as too narrow.", "With spin–orbit coupling a gap in r²SCAN+rVV10 is usually too narrow, so it needn't be nearer the real one than the gap without."], "values": {"conductivity_W_per_m_K": 3.7, "conductivity_by_axis_W_per_m_K": {"a": 4.2, "b": 4.2, "c": 2.5}, "isotopically_pure_conductivity_W_per_m_K": 3.7, "conductivity_in_100_nm_grains_W_per_m_K": 3.0, "conductivity_by_axis_within_one_100_nm_grain_W_per_m_K": {"a": 3.4, "b": 3.4, "c": 2.0}, "frequency_below_which_heat_is_carried_in_100_nm_grains_cm-1": {"50%": 72, "90%": 155}, "percent_of_heat_by_the_lowest_three_branches_in_100_nm_grains": 67, "lattice_thermal_diffusivity_mm2_per_s": 2.6, "isochoric_heat_capacity_MJ_per_m3_K": 1.39, "heat_carriers": {"median_free_path_nm": 13, "median_speed_km_per_s": 1.9, "median_lifetime_ps": 7.2, "percent_of_heat_capacity_that_carries_half_the_heat": 6.5}, "frequency_below_which_heat_is_carried_cm-1": {"50%": 65, "90%": 140}, "percent_of_heat_by_frequency_cm-1": {"0 to 20": 11, "20 to 40": 15, "40 to 60": 18, "60 to 80": 21, "80 to 100": 10, "100 to 120": 9, "120 to 140": 6, "140 to 160": 2, "160 to 180": 1, "180 to 200": 3, "over 200": 4}, "percent_of_heat_by_branch": {"1": 28, "2": 24, "3": 21, "4": 6, "5": 6, "6": 3, "7 to 12": 12}, "modes_that_carry_the_most_heat": [{"branch": 3, "at": "q = (1/21, 0, 0)", "equivalent_wavevectors": 6, "frequency_cm-1": 20, "speed_km_per_s": 4.5, "lifetime_ps": 44, "percent_of_heat": 2.4}, {"branch": 1, "at": "q = (0, 1/21, 1/3)", "equivalent_wavevectors": 6, "frequency_cm-1": 15, "speed_km_per_s": 2.5, "lifetime_ps": 130, "percent_of_heat": 2.1}, {"branch": 2, "at": "q = (1/21, 0, 1/3)", "equivalent_wavevectors": 6, "frequency_cm-1": 15, "speed_km_per_s": 2.5, "lifetime_ps": 110, "percent_of_heat": 1.6}, {"branch": 2, "at": "q = (1/21, 0, 0)", "equivalent_wavevectors": 6, "frequency_cm-1": 11, "speed_km_per_s": 2.7, "lifetime_ps": 80, "percent_of_heat": 1.6}, {"branch": 3, "at": "q = (0, 0, 1/3)", "equivalent_wavevectors": 2, "frequency_cm-1": 19, "speed_km_per_s": 4.0, "lifetime_ps": 53, "percent_of_heat": 0.9}, {"branch": 1, "at": "q = (1/21, 0, 1/3)", "equivalent_wavevectors": 6, "frequency_cm-1": 13, "speed_km_per_s": 2.0, "lifetime_ps": 78, "percent_of_heat": 0.8}, {"branch": 2, "at": "q = (1/21, 1/21, 1/3)", "equivalent_wavevectors": 12, "frequency_cm-1": 23, "speed_km_per_s": 2.9, "lifetime_ps": 23, "percent_of_heat": 0.8}, {"branch": 1, "at": "q = (1/21, 0, 0)", "equivalent_wavevectors": 6, "frequency_cm-1": 11, "speed_km_per_s": 2.6, "lifetime_ps": 40, "percent_of_heat": 0.7}], "heat_capacity_weighted_anharmonic_linewidth_percent_of_frequency": 1.8, "cubic_forces_at_classical_thermal_displacements_percent_of_harmonic": 21, "four_phonon_percent_of_heat_carrying_phonons_scattering": 8, "tunnelling_percent_of_conductivity": 3}, "structure": {"cell": {"a": 4.118, "c": 23.435}, "sites": [["K", "3a", 0, 0, 0], ["Sc", "3a", 0, 0, 0.4884], ["Te", "3a", 0, 0, 0.2277], ["Se", "3a", 0, 0, 0.7616]], "relaxed_in": "r²SCAN+rVV10", "starting_structure": "a calculated one from the Open Quantum Materials Database"}, "ground_state": {"method": "r²SCAN+rVV10", "program": "dft", "energy_above_hull_meV_per_atom": 16, "magnetic_order": "none"}, "notes_on_the_results": {"notes": ["The conductivity would be 11% higher without four-phonon scattering, and 2% lower in the relaxation-time approximation.", "Our own correction for the longest sound waves, which phono3py's mesh samples poorly, gives 5% of the conductivity.", "The grains' walls are taken to scatter every phonon. The conductivity in grains includes 0.10 W/(m K) of tunnelling, which was calculated again with the walls' scattering added to the modes' widths. The values by axis within one grain include tunnelling.", "By the fitted force constants, the lowest optical mode at Γ is 104 cm⁻¹, moving the atoms mostly perpendicular to c, with 57% of its kinetic energy on K and 33% on Te; and the lowest mode of the waves that double the cell, at q = (0, 0, 3/2), is 40 cm⁻¹, moving the atoms mostly perpendicular to c, with 52% of its kinetic energy on Te, 27% on Se and 20% on Sc. A mode can be low because its atoms are heavy, so these shares needn't show which atom is held most loosely.", "A separate calculation of its harmonic spectrum, by frozen waves, found no imaginary mode at its own wavevectors."]}, "run_times": {"this_property": ["Drawing of randomly displaced supercells: 1 s on 4 vCPUs (AMD EPYC).", "r²SCAN+rVV10 single point, 54 runs: from 8 s (24 atoms, 12 k-points) to 26 s (32 atoms, 12 k-points) on 16 vCPUs, summing to 12 min.", "r²SCAN+rVV10 single point, 100 runs: from 12 s (16 atoms, 2×2×2 k-mesh) to 49 s (28 atoms, 8 k-points) on 4 vCPUs (Intel Xeon), summing to 46 min.", "r²SCAN DFPT permittivity and Born charges with their ground state (4 atoms, 196 k-points, further k-points of its own for the field's response): 52 s on 4 vCPUs (Intel Xeon).", "phono3py and FourPhonon, phonon Boltzmann transport with three-phonon scattering and randomly sampled four-phonon processes, after a fit of force constants to given forces (4 atoms, 3,969 three-phonon q-points): 2.5 min on 16 vCPUs (AMD EPYC).", "Together these used 6.9 vCPU-hours."]}}